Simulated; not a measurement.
{"formula": "CdI3", "space_group": "C2", "property": "band gap under pressure", "method": {"name": "r²SCAN+rVV10, from cells of slightly less and more volume with the shape and atoms relaxed, at 0 K", "program": "dft", "known_error": "In our tests of r²SCAN on nine mostly stiff crystals without moments, the gap's dE/d ln V was on average 1.0 eV from the measured one and its dE/dP 7 meV per GPa, though a soft crystal's error per GPa can be many times that."}, "notes": ["The slopes leave out spin–orbit coupling, which can change them.", "The remaining notes are on the crystal's structure and ground state.", "The gap of a halide in r²SCAN+rVV10 is typically 25 to 35% too narrow, by our tests.", "With spin–orbit coupling a gap in r²SCAN+rVV10 is usually too narrow, so it needn't be nearer the real one than the gap without."], "structure": {"cell": {"a": 12.545, "b": 6.916, "c": 8.6, "beta": 118.32}, "sites": [["Cd", "4c", 0.1885, 0, 0.085], ["I", "2a", 0, 0.7341, 0], ["I", "2b", 0, 0.7498, 0.5], ["I", "4c", 0.1123, 0.2497, 0.794], ["I", "4c", 0.2368, 0.2565, 0.366]], "relaxed_in": "r²SCAN+rVV10", "starting_structure": "a calculated one from the Open Quantum Materials Database"}, "values": {"gap_slope_with_pressure_meV_per_GPa": -140, "gap_slope_with_log_volume_eV": 1.33, "least_direct_gap_slope_with_log_volume_eV": 2.4, "hydrostatic_bulk_modulus_GPa": 9.5}, "ground_state": {"method": "r²SCAN+rVV10", "program": "dft", "energy_above_hull_meV_per_atom": 34, "band_gap_eV": 2.03, "band_gap_with_spin_orbit_eV": 1.87, "magnetic_order": "none"}, "notes_on_the_results": {"notes": ["With 2% less and more volume (steps of 0.02 in ln V), and the shape and atoms relaxed, the pressure changes by +0.21 and −0.17 GPa, which is a bulk modulus of 9.5 GPa. Each 1% of volume changes a by 0.41%, b by 0.16% and c by 0.63%, and the angles too.", "The r²SCAN+rVV10 gap changes by −29 meV when squeezed and by +24 meV when stretched, so dE/d ln V is 1.33 eV and dE/dP is −140.0 meV per GPa.", "The least direct gap changes by −50 meV when squeezed and by +46 meV when stretched, so its dE/d ln V is 2.40 eV and its dE/dP is −253.9 meV per GPa."]}, "run_times": {"this_property": ["r²SCAN+rVV10 relaxation in a fixed cell, 9 runs (8 atoms, 120 k-points): from 17 s (3 steps) to 54 s (5 steps) on 16 vCPUs, summing to 4.5 min.", "r²SCAN+rVV10 single point with band energies, 2 runs (8 atoms, 30 k-points, bands at 47 k-points): 26 s each on 4 vCPUs (Intel Xeon).", "r²SCAN+rVV10 single point with band energies (8 atoms, 30 k-points, bands at 48 k-points): 6 s on 16 vCPUs (AMD EPYC).", "Together these used 77 vCPU-minutes."]}}